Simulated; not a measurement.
{"formula": "C4H9N4Sb", "space_group": "P-1", "property": "spin–orbit splittings at the band edges", "method": {"name": "r²SCAN with spin–orbit coupling", "program": "dft", "known_error": "In our tests on 11 semiconductors with no atom heavier than tellurium, r²SCAN's split-off energies were typically 5% under the measured ones (in Carrier and Wei, arXiv:cond-mat/0403409), while its gaps are usually too narrow, and its spin splittings have had only one test against measurement (Sakano et al., arXiv:1205.3005)."}, "notes": ["The bands, and so the gap, were made self-consistent with spin–orbit coupling, with no atom moved.", "The crystal has an inversion, which with time reversal keeps every level twofold, so no band's spins are split.", "Coordinates of k are in the reciprocal axes of the conventional cell.", "The remaining notes are on the crystal's structure and ground state.", "r²SCAN makes azides too stable beside N₂. So an azide can seem stable though the real one would release energy by giving off N₂.", "In a crystal of molecules, the gap in r²SCAN+rVV10 was typically 35 to 45% narrower than by G₀W₀ in our tests."], "structure": {"cell": {"a": 6.589, "b": 6.842, "c": 8.566, "alpha": 98.18, "beta": 97.39, "gamma": 102.18}, "sites": [["Sb", "2i", 0.1426, 0.3401, 0.0063], ["C", "2i", 0.0663, 0.7777, 0.3929], ["C", "2i", 0.2201, 0.7164, 0.2865], ["C", "2i", 0.3461, 0.585, 0.3679], ["C", "2i", 0.3708, 0.9056, 0.2572], ["N", "2i", 0.0613, 0.8605, 0.8652], ["N", "2i", 0.1009, 0.5987, 0.1334], ["N", "2i", 0.2012, 0.7808, 0.8328], ["N", "2i", 0.3308, 0.6995, 0.8041], ["H", "2i", -0.0232, 0.875, 0.3378], ["H", "2i", 0.0437, 0.3569, 0.5877], ["H", "2i", 0.151, 0.8635, 0.5087], ["H", "2i", 0.2429, 0.4436, 0.3833], ["H", "2i", 0.284, 1.0041, 0.2015], ["H", "2i", 0.4268, 0.6651, 0.4863], ["H", "2i", 0.4655, 0.5475, 0.299], ["H", "2i", 0.4655, 0.9939, 0.3689], ["H", "2i", 0.4771, 0.8621, 0.1777]], "relaxed_in": "r²SCAN+rVV10", "starting_structure": "a measured one from the Crystallography Open Database"}, "values": {"r²SCAN_gap_without_the_coupling_eV": 2.76, "r²SCAN_gap_with_the_coupling_eV": 2.74, "valence_top_at": "near k = (0.19, 0.1, −0.23)", "conduction_bottom_at": "zone-boundary point k = (0.5, 0, −0.5)", "valence_spin_splitting_meV": 0, "valence_spin_splitting_coefficient_α_eV_Å": 0, "conduction_spin_splitting_meV": 0, "conduction_spin_splitting_coefficient_α_eV_Å": 0}, "ground_state": {"method": "r²SCAN+rVV10", "program": "dft", "energy_above_hull_meV_per_atom": 255, "magnetic_order": "none"}, "notes_on_the_results": {"notes": ["Without the coupling, neither edge is a threefold level that lies clear of the other bands, so no split-off energy is given.", "The remaining notes are on the crystal's structure and ground state.", "Its volume ends 6% smaller than in the measured structure from which it began. The calculation leaves out thermal and zero-point expansion."]}, "run_times": {"this_property": ["r²SCAN single point, 2 runs (36 atoms): 8 s (30 k-points) and 11 s (120 k-points) on 16 vCPUs.", "r²SCAN single point with band energies, 3 runs (36 atoms, 30 k-points): from 5 s (bands at 22 k-points) to 18 s (bands at 15 k-points) on 16 vCPUs, summing to 35 s.", "r²SCAN+SOC single point with band energies (36 atoms, 30 k-points, with a search for the band edges over many further k-points): 33 s on 16 vCPUs (Intel Xeon).", "Together these used 23 vCPU-minutes."]}}